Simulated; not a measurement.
{"formula": "Mg4TeSe2S", "space_group": "P-4m2", "property": "point defect", "of": {"defect": "Al on Mg's site", "site": ["Mg", "2g", 0, 0.5, 0.1467]}, "method": {"name": "HSE06 supercell at one k-point, with the atoms held where r²SCAN+rVV10 left them after a search in PBEsol, and corrected for its size", "program": "VASP 6.6.1, with our DFT code for the band gap and the permittivities, and pydefect 0.10.1 for the correction"}, "notes": ["Charges from +1 to −1 were calculated, in a supercell of 48 atoms whose images lie 9.5 Å apart. There, at one mean-value k-point, away from Γ, VASP relaxed 13 defect structures with PBEsol, and then, with r²SCAN+rVV10, the best at each charge that the defect held. A relaxation stops, often at its first step in the second functional, once it is predicted to gain under 4 meV more in the first or 8 meV in the second, and that gain is counted. One that runs out of steps may have up to 50 meV left. The size correction (after Kumagai and Oba) uses a static permittivity of 6.8 to 6.9 by axis. Of two sites it is on the one that is lowest at a charge of +1, by 0.08 eV in PBEsol. Its other charges were started only there, and on another site its levels may differ.", "Only the nearest neighbours are listed, so longer bonds may be left out.", "The remaining notes are on the crystal's structure and ground state.", "The gap in r²SCAN+rVV10 is typically 20 to 30% too narrow, by our tests."], "caution": "Some of these results are doubtful; see the notes after them.", "structure": {"cell": {"a": 4.259, "c": 11.794}, "sites": [["Mg", "2g", 0, 0.5, 0.1467], ["Mg", "2g", 0, 0.5, 0.6077], ["Te", "1a", 0, 0, 0], ["Se", "2f", 0.5, 0.5, 0.2702], ["S", "1d", 0, 0, 0.5]], "relaxed_in": "r²SCAN+rVV10", "starting_structure": "a calculated one, made by putting other elements into a structure from the Materials Project or the Crystallography Open Database and relaxing it with the learned potential PET-OMat"}, "values": {"host_band_gap_eV": 2.86, "stable_charges": null, "transition_levels": [{"charges": "+1/-1", "above_valence_band_eV": null, "below_conduction_band_eV": null}]}, "ground_state": {"method": "r²SCAN+rVV10", "program": "our DFT code", "energy_above_hull_meV_per_atom": 48, "magnetic_order": "none"}, "notes_on_the_results": {"notes": ["VASP then ran HSE06 on four of the defect's structures and on the perfect cell, with the atoms held. Those are the states that were stable in r²SCAN or might become so, and the hybrid hasn't tested any other charge. The valence-band top is the perfect cell's highest level, moved by r²SCAN's step from its k-point to the true top, and the gap of 2.9 eV is HSE06's by our DFT code. These values leave out spin–orbit coupling, which narrows the ground state's gap by 0.05 eV.", "As the Fermi level rises through the gap, the defect's charge seems to go from +1 to −1. (+1/−1) isn't settled: at a charge of 0, the study in r²SCAN, with self-interaction taken out, traps its electron, and the hybrid binds it less than that study does, and by under 0.6 eV if at all, on a structure from that study. Whatever that state's energy, the charges +1 and −1 cross 2.74 eV above the valence-band top and 0.12 eV below the conduction-band bottom, so the donor level is at least that deep. The charge of −1 may not be stable at all, since the state at a charge of 0 may lie lower.", "Counting from the valence-band top, the study from r²SCAN+rVV10's energies, in the same gap, has (+1/0) at 2.48 eV. That study's energy at a charge of 0 isn't plain r²SCAN's, whose self-interaction tends to spread a carrier. The trapped electron's energy is taken from its orbital, as calculated in the same structure without that carrier. Not all of that study's levels are settled.", "At a charge of +1, it has 2 Se at 2.44 Å and 2 Te at 2.61 Å, where Mg had 2 Se at 2.58 Å and 2 Te at 2.74 Å. At a charge of −1, it has 2 Se at 2.52 Å, 1 Te at 2.74 Å and 3 Mg at 2.87 to 3.06 Å, where Mg had 2 Se at 2.58 Å and 2 Te at 2.74 Å (of which 1 Te is now 3.94 Å away), and lies 1.4 Å off the site.", "With self-interaction taken out, the study in r²SCAN traps an electron 0.39 eV from the conduction-band bottom, at a charge of 0. Methods can differ by half an eV or more on such a carrier, even on one structure.", "These further numbers aren't settled. A state at a charge of 0 isn't counted, since a carrier is bound less than in r²SCAN with its self-interaction taken out. If it is counted, then by HSE06's own states, at +1, 0 and −1, (+1/0) lies 0.07 eV inside the conduction band.", "No starting structure put a second electron into the first one's distortion, so a state with two may lie lower than any here, which would deepen its level or add one.", "HSE06 often makes so wide a gap too narrow, by a few tenths of an eV or, in the widest, by over 2 eV, so levels may lie further from one edge or both than is given, and one just inside the true gap may be missed."], "on_the_method": {"known_error": "Twenty donors' levels were 0.13 eV from measured ones on average, but the eight deeper than 0.1 eV were 0.3 off and the worst 1.2."}}, "run_times": {"this_property": ["Our DFT code, r²SCAN single point, 2 runs (8 atoms): 8 s (50 k-points) and 14 s (196 k-points) on 4 vCPUs (AMD EPYC).", "Our DFT code, r²SCAN single point with band energies, 2 runs (8 atoms, 50 k-points): 8 s (bands at 11 k-points) and 14 s (bands at 41 k-points) on 4 vCPUs (AMD EPYC).", "Our DFT code, HSE06 single point with band energies (8 atoms, 50 k-points, bands at 3 k-points): 52 s on 16 vCPUs (AMD EPYC).", "Our DFT code, r²SCAN single point with band energies (8 atoms, 147 k-points, bands at 4 k-points): 11 s on 4 vCPUs (AMD EPYC).", "Our DFT code, r²SCAN DFPT Γ-point phonons, permittivity and Born charges with their ground state (8 atoms, 100 k-points, further k-points of its own for the field's response): 35 s on 16 vCPUs (AMD EPYC).", "pydefect, finite-size charge corrections, 20 runs: 2 to 5 s each on 4 vCPUs, summing to 51 s.", "Its runs, timed or not, include those on the perfect crystal, and the semilocal search for the defect's structures."]}}